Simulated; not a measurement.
{"formula": "VNi3Pt", "space_group": "Cm", "property": "relaxed structure and formation energy", "method": {"name": "r²SCAN", "program": "dft", "known_error": "On magnetic metals in our tests, it missed measured formation enthalpies by 0.08 eV per atom and volumes by 2% on average. Its competing phases and elements may have used any of our builds. Put on one zero, their energies agreed within 0.13 meV per atom in nine of ten, but about one magnetic run in fifty ended in another state."}, "notes": ["A learned potential took the relaxation's first steps, and DFT finished it. No distortion of lower symmetry was looked for, except any that an order of spins or orbitals brings, so the crystal may be unstable against one.", "The values with spin–orbit coupling rest on a further run, with no atom moved and the spins started along c. All the others leave it out.", "The hull is built from a list of measured and predicted phases of these elements, in the same method. Most of those were relaxed by a learned potential and then loosely by DFT, which in a few left the potential's cell as it was.", "In our tests the cohesive energies of 22 transition metals missed by 0.4 eV per atom on average, and a compound carries its elements' errors in proportion.", "The states at the Fermi level are averaged over about 0.1 eV.", "A label such as Ni1 counts that element's sites, in the structure's order.", "The formation energy is relative to bcc V, ferromagnetic fcc Ni and fcc Pt.", "Our list of phases has no other structure of this formula, so none was compared."], "caution": "Some of these results are doubtful; see the notes after them.", "values": {"formation_energy_eV_per_atom": -0.253, "energy_above_hull_meV_per_atom": 51, "cohesive_energy_eV_per_atom": 5.12, "band_gap_eV": 0.0, "states_at_fermi_level_per_eV_per_atom": 1.07, "unenhanced_sommerfeld_coefficient_mJ_per_K2_per_mol_of_atoms": 2.52, "density_g_per_cm3": 11.78, "volume_Å3_per_atom": 11.9, "magnetic_order": "ferrimagnetic", "kind_of_order_is_decided_in_this_method": true, "net_moment_μB_per_formula_unit": 1.04, "formation_energy_with_spin_orbit_eV_per_atom": -0.255, "band_gap_with_spin_orbit_eV": 0.0, "states_at_fermi_level_with_spin_orbit_per_eV_per_atom": 1.13, "dimensions_of_bonding": 3, "is_polar": true, "nearest_neighbours_Å": {"V–Ni": 2.48, "Ni–Ni": 2.49, "Ni–Pt": 2.57}, "neighbours": {"V": "9 Ni at 2.48 to 2.63 Å and 3 Pt (2 at 2.57 and 1 at 2.58 Å) [cuboctahedron]", "Ni1": "6 Ni at 2.49 to 2.64 Å, 3 V (2 at 2.53 and 1 at 2.63 Å) and 3 Pt at 2.57 Å [cuboctahedron]", "Ni2": "6 Ni (3 at 2.49, 2 at 2.61 and 1 at 2.65 Å), 3 V (2 at 2.52 and 1 at 2.58 Å) and 3 Pt (1 at 2.57 and 2 at 2.59 Å) [cuboctahedron]", "Ni3": "3 V (1 at 2.48 and 2 at 2.60 Å), 6 Ni at 2.49 to 2.65 Å and 3 Pt (2 at 2.59 and 1 at 2.60 Å) [cuboctahedron]", "Pt": "9 Ni (4 at 2.57, 4 at 2.59 and 1 at 2.60 Å) and 3 V (2 at 2.57 and 1 at 2.58 Å) [cuboctahedron]"}, "shortest_distances_of_other_pairs_Å": {"V–V": 3.58, "Pt–Pt": 3.58}, "lowest_mixture_of_other_formulas": [{"formula": "VNi2Pt", "space_group": "I-4m2", "share_of_atoms": 0.8, "formation_energy_eV_per_atom": -0.38, "structure_is_from": "Alexandria"}, {"formula": "Ni", "share_of_atoms": 0.2}], "energy_above_that_mixture_meV_per_atom": 51}, "structure": {"cell": {"a": 8.119, "b": 3.577, "c": 5.777, "beta": 134.85}, "sites": [["V", "2a", 0, 0, 0], ["Ni", "2a", 0.2059, 0, 0.6101], ["Ni", "2a", 0.3967, 0, 0.1862], ["Ni", "2a", 0.6139, 0, 0.8067], ["Pt", "2a", 0.8027, 0, 0.4027]], "relaxed_in": "r²SCAN", "before_relaxation": {"source": "a calculated one from the Alexandria database", "space_group": "Cm", "cell": {"a": 8.15, "b": 3.625, "c": 5.794, "beta": 134.38}, "sites": [["V", "2a", 0, 0, 0], ["Ni", "2a", 0.2072, 0, 0.6122], ["Ni", "2a", 0.3998, 0, 0.1894], ["Ni", "2a", 0.6116, 0, 0.8047], ["Pt", "2a", 0.8029, 0, 0.4009]]}}, "notes_on_the_results": {"notes": ["DFT often gives a metal weak moments that the real one lacks, so this one's may not be real."]}, "run_times": {"relaxation_and_ground_state": ["The learned potential PET-OMat, first guess at the structure, which DFT may not use (5 atoms): 10 s on 4 vCPUs (AMD EPYC).", "r²SCAN single point, 14 runs (5 atoms): from 11 s (560 k-points, light settings) to 42 s (560 k-points, spin-polarised, light settings) on 4 vCPUs (AMD EPYC), summing to 5.9 min.", "r²SCAN single point, 22 runs (spin-polarised): from 11 s (10 atoms, 280 k-points, light settings) to 51 s (10 atoms, 810 k-points) on 16 vCPUs (AMD EPYC), summing to 7.2 min.", "r²SCAN relaxation, 3 runs (5 steps): from 14 s (5 atoms, 672 k-points) to 36 s (10 atoms, 384 k-points, spin-polarised) on 16 vCPUs (AMD EPYC), summing to 71 s.", "r²SCAN single point, 5 runs (10 atoms, spin-polarised, light settings): from 66 s (280 k-points) to 6.1 min (300 k-points) on 16 vCPUs (AMD EPYC), summing to 20 min.", "r²SCAN single point with band energies, 2 runs (5 atoms, 1,620 k-points, bands at 469 k-points, spin-polarised): 34 to 36 s each on 16 vCPUs (AMD EPYC).", "r²SCAN single point with density of states (5 atoms, 375 k-points, 3,000-point k-mesh for the density of states, spin-polarised): 24 s on 16 vCPUs (AMD EPYC).", "r²SCAN+SOC single point with density of states (5 atoms, 375 k-points, 3,000-point k-mesh for the density of states): 71 s on 16 vCPUs (AMD EPYC).", "Together these used 8.8 vCPU-hours."]}}